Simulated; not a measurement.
{"formula": "Mg2Mn3O8", "space_group": "R3m", "property": "electric field gradients and quadrupole couplings", "method": {"name": "r²SCAN+U (U = 1.7 eV on Mn)", "program": "dft", "known_error": "In our tests on 74 crystals, none a known magnet or with a U, 83 quadrupole couplings lay typically 10% from the measured ones, but small ones can be far off, and in four salts with nearly degenerate d orbitals Fe's Mössbauer splittings were mostly 1.6 to 3 times too large."}, "notes": ["The gradients are for atoms at rest. Vzz is the tensor's principal value of largest size. A coupling is the size of eQVzz/h, for the isotope's tabulated quadrupole moment Q (Stone, IAEA, INDC(NDS)-0833, 2021). A site's number counts its element's sites in the structure's order.", "The gradients are those of the magnetic state, whose order, uneven filling of the orbitals or slight distortion can give a site a gradient or an asymmetry that the structure's symmetry forbids. Where it makes a site's atoms differ, the largest is given. An NQR line leaves out the hyperfine field of that order, which would split it.", "The remaining notes are on the crystal's structure and ground state.", "In our tests on oxides, the gap in r²SCAN with a U missed measured ones by 0.5 eV on average, and was about as often too wide as too narrow.", "r²SCAN+U can choose the wrong magnetic order, or give one to a crystal that really has none."], "caution": "The crystal's structure or ground state is in some doubt; see the notes after the results.", "values": {"sites": {"Mg1": {"Vzz_1e21_V_per_m2": -1.4, "asymmetry": 0.0, "isotope": "25Mg", "quadrupole_coupling_size_MHz": 6.73, "highest_NQR_line_MHz": 2.02}, "Mg2": {"Vzz_1e21_V_per_m2": 0.74, "asymmetry": 0.0, "isotope": "25Mg", "quadrupole_coupling_size_MHz": 3.55, "highest_NQR_line_MHz": 1.06}, "Mn": {"Vzz_1e21_V_per_m2": 6.25, "asymmetry": 0.23, "Vzz_axis": "at 86° to its shortest bond (to O)", "isotope": "55Mn", "quadrupole_coupling_size_MHz": 49.8, "highest_NQR_line_MHz": 14.8}, "O1": {"Vzz_1e21_V_per_m2": -1.89, "asymmetry": 0.0, "isotope": "17O", "quadrupole_coupling_size_MHz": 1.17, "highest_NQR_line_MHz": 0.35}, "O2": {"Vzz_1e21_V_per_m2": -3.38, "asymmetry": 0.0, "isotope": "17O", "quadrupole_coupling_size_MHz": 2.09, "highest_NQR_line_MHz": 0.628}, "O3": {"Vzz_1e21_V_per_m2": -7.21, "asymmetry": 0.31, "isotope": "17O", "quadrupole_coupling_size_MHz": 4.46, "highest_NQR_line_MHz": 1.31}, "O4": {"Vzz_1e21_V_per_m2": -9.66, "asymmetry": 0.34, "isotope": "17O", "quadrupole_coupling_size_MHz": 5.98, "highest_NQR_line_MHz": 1.76}}}, "structure": {"cell": {"a": 5.761, "c": 14.565}, "sites": [["Mg", "3a", 0, 0, 0], ["Mg", "3a", 0, 0, 0.38], ["Mn", "9b", 0.1633, 0.8367, 0.8345], ["O", "3a", 0, 0, 0.2384], ["O", "3a", 0, 0, 0.7658], ["O", "9b", 0.1514, 0.8486, 0.0934], ["O", "9b", 0.1832, 0.8168, 0.5696]], "relaxed_in": "r²SCAN+U (U = 1.7 eV on Mn)", "starting_structure": "a calculated one from the Alexandria database"}, "ground_state": {"method": "r²SCAN+U", "program": "dft", "energy_above_hull_meV_per_atom": 62, "magnetic_order": "ferromagnetic", "kind_of_order_is_decided_in_this_method": false}, "notes_on_the_results": {"notes": ["By Löwdin's projections, Mn's d orbitals hold 4.97 electrons, and dxy + dx²−y² − (dxz + dyz)/2 − dz² is +0.10, with z along the axis of Vzz. These counts move charge from anions to cations, so they compare only between sites with like neighbours, and to about 0.03 electron. A positive imbalance makes Vzz more positive, but uneven p orbitals, which aren't counted, often outweigh it.", "The remaining notes are on the crystal's structure and ground state.", "The crystal lies 62 meV per atom above another structure of this formula, one built by analogy with a form of Ca₂Pt₃O₈, in space group R-3m.", "The magnetic order is undecided, since the lowest states are too close to rank with confidence.", "The gap depends on the order: in r²SCAN+U and on the same k-points, another state, with opposed spins and no net moment, has a gap that is 0.24 eV wider."]}, "run_times": {"this_property": ["r²SCAN+U single point with electric field gradients (13 atoms, 400 k-points, spin-polarised): 34 s on 16 vCPUs (Intel Xeon).", "r²SCAN+U single point (13 atoms, 400 k-points, spin-polarised): 24 s on 16 vCPUs (Intel Xeon).", "Together these used 15 vCPU-minutes."]}}